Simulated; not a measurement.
{"formula": "K2Mg(SeO3)2", "space_group": "R-3m", "property": "Bader charges", "method": {"name": "r²SCAN, with Bader's analysis of the density", "program": "our DFT code", "known_error": "In our tests on over 100 crystals, our DFT code's and VASP's mean charges of an element differed by 0.01 e in the median, and by about 0.3 e at most, in perchlorates, where our DFT code's match a calculation with all the electrons."}, "notes": ["A Bader charge is not an oxidation state: in a salt it's usually smaller, and in an alloy it also counts how the atoms share the space.", "Our own script averages the atoms' charges, and gives any maximum of the density on a bond between two like atoms of a non-metal or metalloid to those atoms.", "The remaining notes are on the crystal's structure and ground state.", "The gap in r²SCAN is typically 20 to 30% too narrow, by our tests."], "structure": {"cell": {"a": 5.533, "c": 18.479}, "sites": [["K", "6c", 0, 0, 0.194], ["Mg", "3a", 0, 0, 0], ["Se", "6c", 0, 0, 0.3682], ["O", "18h", 0.1612, 0.8388, 0.5936]], "relaxed_in": "r²SCAN", "starting_structure": "a calculated one, made by putting other elements into a structure from the Materials Project or the Crystallography Open Database and relaxing it with the learned potential PET-OMat"}, "values": {"mean_charges_e": {"K": 0.87, "Mg": 1.77, "Se": 1.99, "O": -1.25}, "mean_basin_volumes_Å3": {"K": 18.3, "Mg": 4.8, "Se": 13.8, "O": 15.7}}, "ground_state": {"method": "r²SCAN", "program": "our DFT code", "energy_above_hull_meV_per_atom": 0, "magnetic_order": "none"}, "run_times": {"this_property": ["Our DFT code, r²SCAN single point with Bader charges (11 atoms, 245 k-points): 8 s on 4 vCPUs (AMD EPYC)."]}}